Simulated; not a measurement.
{"formula": "Rb2GeSe3", "space_group": "C2/m", "property": "Seebeck coefficient against doping and temperature", "of": {"carriers": "electrons"}, "method": {"name": "Boltzmann equation at a constant relaxation time, on r²SCAN's bands with spin–orbit coupling and without rVV10", "program": "The DFT code and BoltzTraP2 26.3.1", "known_error": "In our only tests with gaps over 1 eV in r²SCAN, on three oxides and TiCoSb, whose gaps reach 2.2 eV, it fell short of all 14 measured coefficients, typically by a third. Our checks add no k-points between the lines that a note describes, so a value can occasionally be off by several times what they show, above all where many bands cross near an edge, as in a supercell."}, "notes": ["Each mass is that of one parabolic band with as many electrons and the same conductivity or Seebeck coefficient.", "The values without an axis are for grains of all orientations side by side. In so low a symmetry the axes are the conductivity's principal ones, which are found anew at each doping and temperature.", "While one sign of carrier conducts, the coefficient depends on how the relaxation time changes with energy, and not on its length. The second set of values has scattering in proportion to the density of states, which in doped crystals missed measurements by more, nearly always falling short, and sometimes had the wrong sign.", "The highest power factor is sought among the dopings of 10¹⁷ to 10²¹ per cm³ that give the coefficient the carriers' own sign, and leave the Fermi level within 0.5 eV of the gap.", "Doping only moves the Fermi level in the static crystal's bands, which is crude at 10²¹ per cm³. Phonon drag and polarons are left out, and whether the crystal can be so doped or so heated isn't calculated.", "The remaining notes are on the crystal's structure and ground state.", "The gap in r²SCAN+rVV10 is typically 20 to 30% too narrow, by our tests."], "values": {"net_doping_per_cm3": [1e+18, 1e+19, 1e+20, 1e+21], "seebeck_coefficient_microvolt_per_K": {"300 K": [-507, -311, -137, -39], "600 K": [-606, -409, -220, -68], "900 K": [-658, -460, -265, -87]}, "seebeck_coefficient_with_scattering_by_density_of_states_microvolt_per_K": {"300 K": [-452, -257, -85, -12], "600 K": [-539, -342, -153, -38], "900 K": [-596, -398, -206, -61]}, "seebeck_coefficient_by_axis_microvolt_per_K": {"best conducting": {"300 K": [-515, -320, -148, -55], "600 K": [-628, -431, -243, -89], "900 K": [-683, -485, -290, -106]}, "second": {"300 K": [-503, -307, -131, -10], "600 K": [-589, -391, -200, -23], "900 K": [-629, -431, -234, -38]}, "third": {"300 K": [-493, -297, -115, 22], "600 K": [-564, -366, -171, 4], "900 K": [-604, -405, -208, -25]}}, "conductivity_over_relaxation_time_1e18_per_ohm_m_s": {"300 K": [0.026, 0.26, 2.4, 16], "600 K": [0.022, 0.22, 2.1, 14], "900 K": [0.018, 0.18, 1.7, 13]}, "conductivity_over_relaxation_time_by_axis_1e18_per_ohm_m_s": {"best conducting": {"300 K": [0.036, 0.36, 3.5, 31], "600 K": [0.034, 0.34, 3.3, 30], "900 K": [0.031, 0.31, 3.1, 27]}, "second": {"300 K": [0.03, 0.3, 2.8, 13], "600 K": [0.024, 0.23, 2.2, 11], "900 K": [0.018, 0.17, 1.6, 8.9]}, "third": {"300 K": [0.012, 0.12, 1.0, 2.2], "600 K": [0.008, 0.079, 0.69, 2.1], "900 K": [0.0053, 0.052, 0.47, 1.8]}}, "undoped_seebeck_coefficient_microvolt_per_K": {"900 K": -668}, "undoped_seebeck_coefficient_with_scattering_by_density_of_states_microvolt_per_K": {"900 K": -965}, "undoped_seebeck_coefficient_by_axis_microvolt_per_K": {"best conducting": {"900 K": -612}, "second": {"900 K": -843}, "third": {"900 K": -499}}, "undoped_conductivity_over_relaxation_time_1e18_per_ohm_m_s": {"900 K": 8.8e-05}, "undoped_conductivity_over_relaxation_time_by_axis_1e18_per_ohm_m_s": {"best conducting": {"900 K": 0.00016}, "second": {"900 K": 7.7e-05}, "third": {"900 K": 2.7e-05}}, "undoped_carriers_of_each_sign_per_cm3": {"900 K": 3900000000000000.0}, "fermi_level_above_the_conduction_band_bottom_eV": {"300 K": [-0.09, -0.02, 0.06, 0.23], "600 K": [-0.24, -0.12, 0.02, 0.22], "900 K": [-0.41, -0.23, -0.05, 0.21]}, "conductivity_mass_in_electron_masses": {"300 K": [1.1, 1.1, 1.2, 1.8], "600 K": [1.3, 1.3, 1.4, 2.0], "900 K": [1.6, 1.6, 1.6, 2.2]}, "seebeck_mass_in_electron_masses": {"300 K": [1.1, 1.1, 1.2, 1.3], "600 K": [1.2, 1.2, 1.2, 1.2], "900 K": [1.2, 1.2, 1.2, 1.0]}, "highest_power_factor_over_relaxation_time_1e10_W_per_m_K2_s": {"300 K": 4.6, "600 K": 11, "900 K": 15}, "doping_at_that_power_factor_per_cm3": {"300 K": 1e+20, "600 K": 3e+20, "900 K": 3e+20}, "seebeck_coefficient_at_that_power_factor_microvolt_per_K": {"300 K": -130, "600 K": -153, "900 K": -174}, "gap_of_these_bands_eV": 1.83}, "structure": {"cell": {"a": 13.769, "b": 7.11, "c": 9.937, "beta": 124.15}, "sites": [["Rb", "4i", 0.0867, 0, 0.368], ["Rb", "4i", 0.3062, 0, 0.1795], ["Ge", "4i", 0.3801, 0, 0.8129], ["Se", "4g", 0, 0.2483, 0], ["Se", "4i", 0.1986, 0, 0.7725], ["Se", "4i", 0.3898, 0, 0.5894]], "relaxed_in": "r²SCAN+rVV10", "starting_structure": "a calculated one from the Materials Project"}, "ground_state": {"method": "r²SCAN+rVV10", "program": "dft", "energy_above_hull_meV_per_atom": 0, "magnetic_order": "none"}, "notes_on_the_results": {"notes": ["The bands have a gap of 1.83 eV, against a gap of 1.84 eV without spin–orbit coupling.", "Within 0.3 eV of their bottom, the conduction bands have minima at the zone-boundary point k = (1, 0, −0.5) (one valley). Here k is in the reciprocal axes of the conventional cell. Valleys with a barrier of under 15 meV between them count as one. Where two bands cross, the interpolation can make the crossing look like a valley.", "The sums count the calculated bands' states within 1.2 eV of the band edges, with BoltzTraP2's limit on the Fermi function's argument (fd._FD_XMAX) set to 60. For the second set, our script finds the mean squared velocity at each energy in bins of 0.005 meV, on up to eight randomly shifted k-meshes.", "BoltzTraP2 interpolated the bands from 369 k-points that symmetry leaves distinct, and misses further points near the edges by about 1 meV. The crystal's lattice planes lie up to 8.2 Å apart, so each k-point near a band edge was put on a line of 16 across the zone, at right angles to those planes. As a check, the sums were repeated with lines of half as many, and with a Fourier series that is smoother from one line to the next, each time with other random shifts. That changes the given tables of Seebeck coefficients and conductivities by 1% or less, with a coefficient's size taken as at least 86 μV/K and at most 500.", "The undoped values hang on the gap, and the coefficient above all on the assumption that electrons and holes have the same relaxation time. At 900 K they hold only for a perfect crystal, since a real one's defects can outnumber so few carriers. At 300 and 600 K so few carriers cross the gap that they aren't given."]}, "run_times": {"this_property": ["r²SCAN single point, 2 runs (12 atoms): 10 s (30 k-points) and 24 s (108 k-points) on 4 vCPUs (AMD EPYC).", "r²SCAN single point with band energies (12 atoms, 30 k-points, bands at 73 k-points): 10 s on 16 vCPUs (AMD EPYC).", "r²SCAN single point with band energies, 2 runs (12 atoms, 30 k-points): 12 s (bands at 11 k-points) and 13 s (bands at 22 k-points) on 4 vCPUs (AMD EPYC).", "r²SCAN+SOC single point with band energies, 3 runs (12 atoms, 30 k-points): from 23 s (bands at 35 k-points) to 64 s (bands at 116 k-points) on 16 vCPUs (AMD EPYC), summing to 1.9 min.", "r²SCAN+SOC single point with band energies (12 atoms, 30 k-points, bands at 221 k-points): 3.2 min on 16 vCPUs (Intel Xeon).", "BoltzTraP2, band interpolation and Boltzmann transport, 3 runs (12 atoms, 11 bands): from 11 s (369 irreducible k-points) to 12 s (237 irreducible k-points) on 4 vCPUs (AMD EPYC), summing to 35 s.", "BoltzTraP2, band interpolation and search for valleys (12 atoms, 11 bands, 154 irreducible k-points): 2 s on 4 vCPUs (Intel Xeon).", "Together these used 91 vCPU-minutes."]}}